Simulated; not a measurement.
{"formula": "K4Y3ScSe8", "space_group": "R-3m", "property": "effective masses", "method": {"name": "r²SCAN+rVV10 without spin–orbit coupling or phonons, as the bare bands' conductivity masses, averaged over each edge's carriers at 300 K", "program": "The DFT code and BoltzTraP2 26.3.1", "known_error": "In our tests against HSE06 with spin–orbit coupling, r²SCAN's mean masses were 8% off for the electrons of 12 semiconductors and 13% off for the holes of nine, which were mostly too light."}, "notes": ["A carrier's mass is the harmonic mean over directions.", "The distance to the next band is the least at one k-point, among the states within 0.1 eV of the edge.", "Spin–orbit coupling splits a degenerate valence top, and can make the holes' density-of-states mass lighter.", "The calculated cell is nearly 4 copies of a smaller one. That folds the bands, so the next band can be the same one, brought from another wavevector.", "The remaining notes are on the crystal's structure and ground state.", "The gap in r²SCAN+rVV10 is typically 20 to 30% too narrow, by our tests."], "values": {"electron_mass_mₑ": 0.78, "electron_masses_by_direction_mₑ": {"in the ab plane": 0.68, "along c": 1.1}, "electron_density_of_states_mass_mₑ": 0.86, "effective_density_of_conduction_states_at_300_K_per_cm3": 2e+19, "distance_to_the_next_conduction_band_eV": 0.04, "hole_mass_mₑ": 0.69, "hole_masses_by_direction_mₑ": {"in the ab plane": 0.49, "along c": 3.1}, "hole_density_of_states_mass_mₑ": 1.4, "effective_density_of_valence_states_at_300_K_per_cm3": 4e+19, "distance_to_the_next_valence_band_eV": 0.0}, "structure": {"cell": {"a": 8.257, "c": 22.645}, "sites": [["K", "3a", 0, 0, 0], ["K", "9e", 0.5, 0, 0], ["Y", "9d", 0.5, 0, 0.5], ["Sc", "3b", 0, 0, 0.5], ["Se", "6c", 0, 0, 0.2365], ["Se", "18h", 0.1614, 0.8386, 0.568]], "relaxed_in": "r²SCAN+rVV10", "starting_structure": "a calculated one from the Alexandria database"}, "ground_state": {"method": "r²SCAN+rVV10", "program": "dft", "energy_above_hull_meV_per_atom": 7, "magnetic_order": "none"}, "notes_on_the_results": {"notes": ["Two bands meet at the valence top, to within 5 meV."]}, "run_times": {"this_property": ["r²SCAN+rVV10 single point with band energies, 6 runs (16 atoms, 25 k-points): from 5 s (bands at 19 k-points) to 42 s (bands at 320 k-points) on 16 vCPUs, summing to 2.0 min.", "BoltzTraP2, band interpolation and Boltzmann transport (16 atoms, 6 bands, 391 irreducible k-points): 8 s on 4 vCPUs (Intel Xeon).", "Together these used 33 vCPU-minutes."]}}